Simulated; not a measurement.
{"formula": "K4SnTe2Se2", "space_group": "Pnma", "property": "lattice thermal conductivity", "of": {"temperature_K": 600}, "method": {"name": "the phonons' Boltzmann equation with three-phonon, four-phonon and isotope scattering, and wave-like tunnelling between branches, on forces from r²SCAN+rVV10", "program": "The DFT code, phono3py 4.13 and FourPhonon 1.3, with our own scripts for the force constants", "known_error": "In our tests near 300 K, some in PBEsol, crystals that were too anharmonic for this method or had imaginary modes came out at 0.3 to 4 times the measured value."}, "notes": ["The crystal is taken as perfectly ordered, and any mixing of its elements on one kind of site, as in a solid solution, would usually lower the conductivity, and greatly if their masses differ widely.", "An element's sites are numbered in the order in which the structure lists them.", "Wavevectors q are in the reciprocal axes of the conventional cell.", "The values leave out spin–orbit coupling.", "The remaining notes are on the crystal's structure and ground state.", "The gap in r²SCAN+rVV10 is typically 20 to 30% too narrow, by our tests.", "With spin–orbit coupling a gap in r²SCAN+rVV10 is usually too narrow, so it needn't be nearer the real one than the gap without."], "caution": "Some of these results are doubtful; see the notes after them.", "structure": {"cell": {"a": 14.754, "b": 10.618, "c": 8.433}, "sites": [["K", "4a", 0, 0, 0], ["K", "4c", 0.0671, 0.25, 0.4777], ["K", "8d", 0.2283, 0.5349, 0.6446], ["Sn", "4c", 0.3389, 0.25, 0.7643], ["Te", "4c", 0.1618, 0.25, 0.877], ["Te", "4c", 0.3325, 0.25, 0.4356], ["Se", "8d", 0.0822, 0.5536, 0.3564]], "relaxed_in": "r²SCAN+rVV10", "starting_structure": "a calculated one from the Materials Project"}, "values": {"conductivity_W_per_m_K": null}, "ground_state": {"method": "r²SCAN+rVV10", "program": "dft", "energy_above_hull_meV_per_atom": 0, "magnetic_order": "none"}, "notes_on_the_results": {"notes": ["The conductivity isn't settled, since in displacements as large as thermal motion's at 600 K the cubic forces are 34.3% of the harmonic ones, and we trust force constants of the lattice at rest only up to 30%. The fitted force constants give no imaginary phonon.", "Its phonons' widths are on average 13.4% of their frequencies, where we trust this perturbation theory only up to 8%. Without four-phonon scattering, whose calculated rates are unsure once they are so high, the mean width would be 8.5%. The solution itself came to 0.26 W/(m K), as a mean over directions. That and the figures below may be far off, and count as no values. In our tests, crystals that were too anharmonic mostly came out at 0.4 to 0.9 times their measured conductivities, but CuI at 4 times. The force constants were fitted to the forces in 40 randomly displaced supercells, with Born charges found by perturbation theory with r²SCAN.", "By direction, the solution came to 0.22 W/(m K) along a, 0.29 along b and 0.26 along c.", "The heat capacity is 1.12 MJ/(m³ K). In displacements as large as classical thermal motion's, the cubic forces are 34% of the harmonic ones. The strongest bonds set that figure, which says little of a loosely held atom. Over all the modes, most of which carry little heat, the phonons' widths are on average 13.4% of their frequencies, and would be 8.5% without four-phonon scattering. Four-phonon collisions make 19% of the scattering of those that carry the heat.", "Half of the heat is carried by phonons below 20 cm⁻¹, and nine tenths below 57, in a spectrum that reaches 258 and whose widest gap runs from 191 to 226. Half is carried by free paths of over 5.7 nm, in modes that hold 0.45% of the heat capacity. Half is carried by phonons that are faster than 1.5 km/s, and half by those that live longer than 3.5 ps. These medians follow whichever modes still carry the heat, so more scattering can raise them.", "By frequency, in steps of 20 cm⁻¹ from zero, the shares of the heat are 51, 33, 6, 1, 2 and 1%, with 5% above 120. By branch, counted from the lowest at each wavevector, the first 6 carry 24, 23, 21, 4, 3 and 2%, and the other 102 together 24%.", "These are the 8 modes with the largest shares of the heat on this mesh of 175 wavevectors, each with its number of equivalent wavevectors, its frequency, speed and lifetime, and their joint share: branch 3 at q = (0, 1/5, 0), ×2, 18 cm⁻¹, 2.8 km/s, 7.4 ps, 3.9%; branch 3 at q = (1/5, 1/5, 0), ×4, 22 cm⁻¹, 2.7 km/s, 4.5 ps, 3.4%; branch 2 at q = (0, 0, 1/7), ×2, 10 cm⁻¹, 1.8 km/s, 18 ps, 3.3%; branch 3 at q = (0, 0, 1/7), ×2, 14 cm⁻¹, 2.2 km/s, 11 ps, 3.2%; branch 1 at q = (0, 1/5, 0), ×2, 11 cm⁻¹, 1.8 km/s, 14 ps, 3.2%; branch 1 at q = (1/5, 1/5, 1/7), ×8, 13 cm⁻¹, 1.4 km/s, 8.3 ps, 3.0%; branch 2 at q = (1/5, 1/5, 0), ×4, 13 cm⁻¹, 1.7 km/s, 8.6 ps, 2.6%; branch 2 at q = (1/5, 0, 1/7), ×4, 13 cm⁻¹, 1.7 km/s, 8.5 ps, 2.5%. The modes nearest Γ also stand for the longer waves that the mesh misses, so their shares, and those of the lowest frequencies, depend on the mesh. The four-phonon rates are sampled at random, so the lifetime and share of a mode that is scattered mostly that way can be far off.", "It would be 11% higher without four-phonon scattering, the same with one isotope of each element, and the same by relaxation times. Tunnelling between modes gives 56% of it, or 0.14 W/(m K), which is left out of the shares of the heat above. Our own correction for the longest sound waves, which phono3py's mesh samples poorly, gives 8% of the conductivity. In grains of 100 nm, whose walls scatter every phonon, it is 0.24 W/(m K), or 92% as much. That includes 0.14 W/(m K) of tunnelling, which was calculated again with the walls' scattering added to the modes' widths. Of the heat in those grains, tunnelling aside, half is carried below 21 cm⁻¹ and nine tenths below 70, and the lowest three branches carry 64%. With tunnelling, the conductivity within such a grain is 0.21 W/(m K) along a, 0.28 along b and 0.25 along c. Tunnelling isn't calculated again for the mean values without four-phonon scattering and with one isotope of each element, but is held at 0.14 W/(m K).", "By the fitted force constants, the lowest optical mode at Γ is 26 cm⁻¹, moving the atoms mostly along c, with 68% of its kinetic energy on Te (38% on Te1 and 30% on Te2), 14% on K and 14% on Sn; and the lowest mode of the waves that double the cell, at q = (1/2, 0, 0), is 18 cm⁻¹, moving the atoms mostly along c, with 46% of its kinetic energy on Te (25% on Te1 and 20% on Te2), 20% on K (10% on K3), 18% on Se and 17% on Sn. Under 40 cm⁻¹ the fit can be off by tens of cm⁻¹, and can hide a weak instability. A mode can be low because its atoms are heavy, so these shares needn't show which atom is held most loosely.", "At 600 K its phonons are strongly damped. Heat then also shifts their frequencies, which is left out, and can change the value by a third or more.", "A separate calculation of its harmonic spectrum, by frozen waves, found no imaginary mode at its own wavevectors.", "The remaining notes are on the crystal's structure and ground state.", "The ground state's band edges weren't searched for again with spin–orbit coupling, so its gap with that may be too wide."]}, "run_times": {"this_property": ["Drawing of randomly displaced supercells: 2 s on 4 vCPUs (AMD EPYC).", "r²SCAN+rVV10 single point, 44 runs: from 37 s (108 atoms, 2 k-points) to 7.3 min (180 atoms, 2×2×2 k-mesh) on 16 vCPUs (Intel Xeon), summing to 73 min.", "r²SCAN DFPT permittivity and Born charges with their ground state (36 atoms, 18 k-points, further k-points of its own for the field's response): 3.3 min on 16 vCPUs (Intel Xeon).", "phono3py and FourPhonon, phonon Boltzmann transport with three-phonon scattering and randomly sampled four-phonon processes, after a fit of force constants to given forces (36 atoms, 175 three-phonon q-points): 8.0 min on 16 vCPUs (AMD EPYC).", "Together these used 23 vCPU-hours."]}}